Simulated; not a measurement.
{"formula": "La2MnPt4Si3", "space_group": "P-4m2", "property": "magnetic ground state among collinear orders", "method": {"name": "r²SCAN", "program": "dft", "known_error": "On metals of V to Ni other than oxides and halides in our tests, it told rightly whether a magnet has a net moment or is an antiferromagnet in 82 of 96, made strong magnets' net moments 14% too large on average, and gave moments to 13 of 22 that have no magnetic order. Its competing phases and elements may have used any of our builds. Put on one zero, their energies agreed within 0.13 meV per atom in nine of ten, but about one magnetic run in fifty ended in another state."}, "notes": ["The moments are spins alone, and a site's is that within a sphere whose radius is about 0.4 of its atom's shortest bond.", "The values with spin–orbit coupling rest on a further run, with no atom moved and the spins started along c. All the others leave it out.", "Plain r²SCAN's moments in the antiferromagnetic metals that we tested were about right where the measured ones are large, but 1 to 2 μB too high where those are about 2 μB or less. Plain r²SCAN also gives moments, small or large, to many metals that have no magnetic order."], "caution": "Some of these results are doubtful; see the notes after them.", "values": {"magnetic_order": "antiferromagnetic", "kind_of_order_is_decided_in_this_method": true, "net_moment_μB_per_formula_unit": 0.0, "site_moments_μB": {"Mn": [3.85, -3.85]}, "with_spin_orbit": {"sizes_of_spin_moments_μB": {"Mn": 3.83}}, "without_it_on_the_same_k_points": {"sizes_of_spin_moments_μB": {"Mn": 3.85}}, "list_of_orders": [{"order": "the ground state's order (spins opposed in all of the Mn–Mn pairs at 4.31 Å and half at 10.04 Å)", "energy_meV_per_magnetic_atom": -75}, {"order": "spins opposed in all of the Mn–Mn pairs at 4.31 Å and all at 10.04 Å", "energy_meV_per_magnetic_atom": -73}, {"order": "spins opposed in all of the Mn–Mn pairs at 4.31 Å and none at 10.04 Å", "energy_meV_per_magnetic_atom": -71}, {"order": "spins opposed in half of the Mn–Mn pairs at 4.31 Å and all at 10.04 Å", "energy_meV_per_magnetic_atom": -56}, {"order": "parallel spins", "energy_meV_per_magnetic_atom": 0}]}, "structure": {"cell": {"a": 4.313, "c": 10.015}, "sites": [["La", "2g", 0, 0.5, 0.2499], ["Mn", "1a", 0, 0, 0], ["Pt", "1c", 0.5, 0.5, 0.5], ["Pt", "1d", 0, 0, 0.5], ["Pt", "2g", 0, 0.5, 0.8683], ["Si", "1b", 0.5, 0.5, 0], ["Si", "2g", 0, 0.5, 0.6257]], "relaxed_in": "r²SCAN", "starting_structure": "a calculated one from the Alexandria database"}, "ground_state": {"method": "r²SCAN", "program": "dft", "energy_above_hull_meV_per_atom": 9}, "notes_on_the_results": {"notes": ["By their coarse meshes of k-points, the list's energies can be several meV off.", "Spins are opposed in all of the Mn–Mn pairs at 4.31 Å and in none at 6.10 Å.", "This is the lowest state found from eight collinear starts. The list's distances and energies, per Mn, are from rougher runs with fewer k-points, on the structure relaxed from parallel spins. With the two compared states relaxed and with the full k-points, this state lies 91 meV per Mn below parallel spins. The list leaves out further states, from −52 up."]}}